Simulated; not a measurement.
{"title": "A matched pair for the selective deposition of Mo: Mo(PhEt)₂, with no inhibitor, on Mo(110) and on chlorinated cristobalite", "precursor": "Mo(PhEt)₂ [bis(ethylbenzene)molybdenum]", "co-reactant": "H₂ [hydrogen]", "series": ["Selective deposition: each precursor, with no inhibitor, on two surfaces. The first is bare Mo(110), and the second is α-cristobalite SiO₂(101) with 4.9 Cl per nm²", "Selective deposition: Mo(PhEt)₂ [bis(ethylbenzene)molybdenum], with no inhibitor, on two surfaces. The first is bare Mo(110), and the second is each member in turn"], "method": "Plane-wave PAW DFT, on periodic slabs. Learned potentials quenched any glass and proposed the poses and paths, and r²SCAN+rVV10 refined the lowest, so it gives the structures, bond lengths and charges. The other functionals' energies are single points on those structures, with hybrids only where the slab has a gap. A lower pose or path may exist, and only a few sorts of first reaction were searched.", "known_errors": "Such calculations failed our test of whether they predict a measured selectivity. A kinetic rule, which we fixed beforehand, turned their energies into a call of growth on one surface, on the other, or with no selectivity. It was right for 22 of 50 published cases (44%), where always saying “no selectivity” is right for 25. Of the 25 selective cases it got 6 and had 3 backwards, and it called 9 of the other 25 selective. Where all the functionals agreed it was right for 19 of 38. On 24 further cases it got 11, as does that same guess. This tests the slabs, the energies and that rule together, and says nothing of any one energy's accuracy. The simpler comparisons of rates that are given here weren't tested themselves, and neither they nor the methods' agreement should be read as a forecast of whether or where a film grows. Each surface is one small, ideal patch, which is taken to stay as it is. A rate is that of the most reactive site that was found, however scarce, so a face with few such sites can seem as reactive as one with many. Steps, grain boundaries, dirt, later reactions, the precursor's decomposition in the gas and the growth of nuclei are left out, so a ratio of first steps' rates isn't a film's selectivity. This method's transition states missed our check against measurements: r²SCAN+rVV10 put 18 of 19, mostly of small molecules on silicon and metals, lower against the gas than experiments do, and was off by 0.38 eV on average (76% of their mean size, or 3.7 decades in a rate at 250 °C), and rev-vdW-DF2 by 0.30 eV (59%). A second check judged r²SCAN+rVV10's mean errors by pass marks that we fixed beforehand. Its measurements are mostly of small molecules, and its desorptions mostly of weakly bound ones, near 200 K. The 55 free-energy barriers to desorption from metals were 22% off, mostly too high, which passes, but is no better than guessing one value for all (rev-vdW-DF2 was 30% off, mostly too low, and misses). Without Au and Ag r²SCAN+rVV10's error is 32%, which would miss. The 31 on bare oxides and graphite were 18% off, which passes (rev-vdW-DF2 was 29% off, and misses). The 20 prefactors of desorption were 1.5 decades off, mostly too high, which only just passes, but is no better than guessing one value for all. The 16 free-energy barriers to a first reaction on metals were 26% off, mostly too low, which misses (rev-vdW-DF2 was 26% off, mostly too low, and misses). The 14 free-energy barriers to a layer's decomposition on metals were 51% off, mostly too high, which misses, and is no better than guessing one value for all (rev-vdW-DF2 was 50% off, and misses). The worst was four times too high, in a perfect layer that left its fragments no free site, and 3 more layers gave no value. The 10 chances that a precursor reacts at a collision were 4.2 decades off, too high in 8, which misses, and is no better than guessing one value for all (rev-vdW-DF2 was 4.0 decades off, too high in 8, and misses). About half of those references are our estimates from the dose that saturates a face, whereas the calculation is for its best site. The 12 chances that H₂ or CH₄ reacts at a collision with a metal were 1.6 decades off, too high in 12, which passes (rev-vdW-DF2 was 1.0 decades off, too high in 10, and passes). The 43 full layers' densities were 27% off, which misses. On metals the outcome was right for 42 of 43 molecules that react on heating, and 18 of 27 that leave whole, which misses. Another 5 of its slowest cases hadn't ended. No rate was checked for a precursor of Mo, Ru or Hf, on a native oxide, or for any precursor on a layer.", "definitions": "Energies are electronic ones, in eV, with no zero-point term. A binding energy, a top and a reaction energy count from the surface and the molecule apart, and are negative where they lie lower. A reaction's top is its highest saddle, or what stands in for one, and its products may lie higher still. Its barrier is that top above the whole molecule's bound state, as it's given. No barrier was searched between that state and the gas or a path's start, so the desorption barrier is taken as the binding's size. A reaction's values are those of the site where its path was followed, and its product may lie lower at another. A table of the fastest reaction's rates takes each method's own fastest at each temperature. A star marks what is bound to the surface, and ·H a molecule or ligand that has taken up a hydrogen.", "rates": {"about": "Rates are by transition-state theory, from each named method's energies on r²SCAN+rVV10's structures, with a value for each temperature. The spread is the range of the methods' logarithms. rev-vdW-DF2 and optB88-vdW are close kin, so their agreement shows little. Gases are ideal, with their translation, rigid rotation, symmetry number and spin. Calculated vibrations are r²SCAN+rVV10's harmonic ones, of the whole molecule and of the surface's light atoms that it engages. A small imaginary one counts as real, and any under 50 cm⁻¹ is raised to that. Estimated vibrations come from a rule of ours, which turns a gas's rigid motions into soft vibrations and is fitted to calculated ones, so their prefactors are only typical ones. On 919 calculated states, most of them outside that fit, it misses the free energy's thermal part by 12% on average (about 13-fold in a rate at 280 °C), and by far more with bulky ligands, so it's shifted to match a like calculated state where there is one. Every site is taken to cover 0.2 nm², to match the calculated one, to ignore its neighbours and to trap each molecule that strikes it while it's empty. Desorption follows from that by detailed balance. “At once” marks a constant over kT/h, about 10¹³ s⁻¹, where this theory fails and no spread is given. A reaction's rate is how fast an unreacted site is converted for good, if that were its only reaction. A product can fall back until its by-product leaves, or until a further step uses it up, which is assumed to take a second. Only the time that a site spends unreacted is counted, so a rate can exceed that step's. An H atom that splits off an arriving molecule on a metal is assumed not to return. The rate includes the wait for a molecule, so it can't exceed the collisions, and methods that all reach that limit may still differ on the barrier. Tunnelling, other conformers and a weakly bound molecule's free gliding are left out, so the spread isn't the whole error. These are single steps on an ideal face, and not rates of growth.", "celsius": [150, 250, 350], "pressures_Pa": {"precursor": 10, "co-reactant": 100}}, "surfaces": {"Mo(110)": {"is": "bare Mo(110)", "work_function_eV": {"r²SCAN+rVV10": 4.74}}, "chlorinated cristobalite": {"is": "α-cristobalite SiO₂(101) with 4.9 Cl per nm²", "slab's_band_edges_from_the_vacuum_eV": {"r²SCAN+rVV10": {"highest_filled": -8.57, "lowest_empty": -1.79}, "HSE06-D3(BJ)": {"highest_filled": -9.26, "lowest_empty": -1.52}}}}, "precursor_on_the_clean_surfaces": {"chlorinated cristobalite": {"cell": "1.63 nm², 104 atoms before the gas, 1×1 k-points and 540 eV", "whole_molecule": {"held_by": "no bond or hydrogen bond, going by distances", "shortest_distances_Å": {"its H to the face's Cl": 2.79}, "bader_charge_of_the_bound_molecule_e": 0.02, "binding_energy_eV": {"r²SCAN+rVV10": -0.64, "rev-vdW-DF2": -0.58, "optB88-vdW": -0.88, "HSE06-D3(BJ)": -0.74, "ωB97M-V": -0.76, "spread": "0.30 eV (47%)"}, "vibrations": "calculated", "desorption": {"log10_prefactor_per_second_at_250_C": 18.0, "log10_rate_constant_per_second": {"r²SCAN+rVV10": [11.7, 12.9, "at once"], "rev-vdW-DF2": [12.5, "at once", "at once"], "optB88-vdW": [8.8, 10.6, 11.8], "HSE06-D3(BJ)": [10.5, 12.0, 12.9], "ωB97M-V": [10.3, 11.8, 12.8], "spread": [3.7, null, null]}}}, "fastest_reaction_by_r²SCAN+rVV10_at_250_C": {"equation": "Mo(PhEt)₂ → Mo(PhEt)* + PhEt", "doubts": ["Some of these results are doubtful; see the notes after them."], "sort": "loss of its PhEt to the gas", "lengths_at_its_top_Å": {"Mo–C, parting": 5.15, "Mo–Cl, forming": 2.68}, "reaction_energy_with_the_by_product_in_the_gas_eV": {"r²SCAN+rVV10": 2.22, "rev-vdW-DF2": 2.23, "optB88-vdW": 2.0, "HSE06-D3(BJ)": 2.14, "ωB97M-V": 2.19, "spread": "0.23 eV (10%)"}, "vibrations": "calculated", "log10_prefactor_per_second_at_250_C": 13.5, "notes_on_the_results": {"doubts": ["Its saddle is that of one stage of the reaction, and wasn't joined to the reactants and the product, so a higher one may lie on the way."]}}}}, "co_reactant_on_the_clean_surface": {"Mo(110)": {"cell": "1.12 nm², 64 atoms before the gas, 3×3 k-points and 510 eV", "whole_molecule": {"held_by": "2 bonds between its H and the face's Mo", "shortest_distances_Å": {"its H to the face's Mo": 1.88}, "its_most_stretched_bond": "H–H, by 17%", "bader_charge_of_the_bound_molecule_e": -0.17, "binding_energy_eV": {"r²SCAN+rVV10": -0.5, "rev-vdW-DF2": -0.4, "optB88-vdW": -0.35, "spread": "0.15 eV (30%)"}, "vibrations": "calculated", "desorption": {"log10_prefactor_per_second_at_250_C": 14.5, "log10_rate_constant_per_second": {"r²SCAN+rVV10": [9.2, 10.2, 10.9], "rev-vdW-DF2": [10.3, 11.1, 11.7], "optB88-vdW": [10.9, 11.6, 12.1], "spread": [1.7, 1.4, 1.2]}}}, "fastest_reaction_by_r²SCAN+rVV10_at_250_C": {"equation": "H₂ → H* + H*", "sort": "scission of its H–H bond", "lengths_at_its_top_Å": {"H–H, parting": 1.06}, "bader_charge_of_the_gas's_atoms_at_its_end_e": -0.98, "barrier_eV": {"r²SCAN+rVV10": 0.05, "rev-vdW-DF2": 0.07, "optB88-vdW": 0.08, "spread": "0.03 eV"}, "top_eV": {"r²SCAN+rVV10": -0.45, "rev-vdW-DF2": -0.34, "optB88-vdW": -0.27, "spread": "0.18 eV (40%)"}, "reaction_energy_eV": {"r²SCAN+rVV10": -1.62, "rev-vdW-DF2": -1.41, "optB88-vdW": -1.33, "spread": "0.29 eV (18%)"}, "vibrations": "calculated"}, "log10_rate_of_the_fastest_reaction_per_site_per_second": {"r²SCAN+rVV10": [6.3, 6.2, 6.2], "rev-vdW-DF2": [6.3, 6.2, 6.1], "optB88-vdW": [6.2, 6.2, 6.1], "spread": [0.1, 0.0, 0.1]}}}, "comparison": {"about": "These are calculated steps on ideal slabs, and no forecast of whether or where a film grows, even where the methods agree. A rule that we built on such steps called 22 of 50 published cases of selective deposition rightly (44%), where always saying “no selectivity” gets 25. What follows comes from the same states as the rates above. The precursor's uptake is how often an empty site gains it for at least a second. Where the bound molecule stays that long, every collision is assumed to count, less any that a calculated saddle before that state turns back. Otherwise it's the collisions times the chance of its likeliest reaction that leaves its central atom there. It has a range where a product can fall back or carry that atom off, or where the whole molecule, if it ignored its neighbours, would fill most sites but leaves within a second, as the further step that uses that state up takes a second or no time. Where r²SCAN+rVV10 has a by-product leave within that second, its calculated exit is the further step, and gives no range.", "log10_of_the_precursor's_uptake_on_Mo(110)_over_that_on_chlorinated cristobalite": {"r²SCAN+rVV10": [28.7, 24.1, 21.0], "rev-vdW-DF2": [29.8, 25.0, 21.7], "optB88-vdW": [24.5, 20.6, 18.0], "spread": [5.3, 4.4, 3.7]}, "at_250_C": "By r²SCAN+rVV10, on Mo(110) the precursor binds by 4.0 eV and stays, and is assumed to be taken up at every collision, which is an upper limit, as any barrier on its way in is left out. On Mo(110) its bound state already has a bond far longer than in the gas, and so is partly reacted. On chlorinated cristobalite the precursor is taken up by reacting (Mo(PhEt)₂ → Mo(PhEt)* + PhEt), at under 10^-10 s⁻¹. On chlorinated cristobalite part of that reaction's way has no calculated top, so the rate may be too high. On chlorinated cristobalite that reaction may have an easier way than the one that is given, so the rate may be too low. Its calculated uptake is at least tenfold faster on Mo(110) by all 3 methods."}, "run_times": {"about": "Measured hours of all the calculations that this pair draws on, most of which other records share. A card is a GPU.", "programs": ["dft", "dft", "PET-MAD-S 1.6.0", "simple-dftd3 1.7"], "r²SCAN+rVV10": {"core_hours": 692.14}, "rev-vdW-DF2": {"core_hours": 36.57}, "optB88-vdW": {"core_hours": 38.81}, "HSE06-D3(BJ)": {"core_hours": 6.89}, "ωB97M-V": {"core_hours": 23.09, "card_hours": 0.01}, "searches, and other runs": {"core_hours": 151.17, "card_hours": 0.07}}}